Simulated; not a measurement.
{"formula": "Cu2NbV3(PO4)6", "space_group": "P1", "property": "Bader charges", "method": {"name": "r²SCAN+U (U = 1 eV on V), with Bader's analysis of the density", "program": "our DFT code", "known_error": "In our tests on over 100 crystals, our DFT code's and VASP's mean charges of an element differed by 0.01 e in the median, and by about 0.3 e at most, in perchlorates, where our DFT code's match a calculation with all the electrons."}, "notes": ["Sites are numbered by element in the order of the structure's list, and are given only where an element's atoms differ by 0.05 e or more.", "A Bader charge is not an oxidation state: in a salt it's usually smaller, and in an alloy it also counts how the atoms share the space.", "Our own script averages the atoms' charges, and gives any maximum of the density on a bond between two like atoms of a non-metal or metalloid to those atoms.", "The remaining notes are on the crystal's structure and ground state.", "r²SCAN binds monovalent Cu in oxides too weakly against divalent Cu and the metal, by about 0.1 eV for each Cu atom in our test against measurement. So it makes Cu₂O unstable against CuO and Cu, though the real one is stable.", "r²SCAN+U can choose the wrong magnetic order, or give one to a crystal that really has none.", "With a U, an order of the d orbitals can distort a crystal far more than it really does."], "caution": "The crystal's structure or ground state is in some doubt; see the notes after the results.", "structure": {"cell": {"a": 8.585, "b": 8.617, "c": 8.657, "alpha": 90.51, "beta": 119.05, "gamma": 119.74}, "sites": [["Cu", "1a", 0, 0, 0], ["Cu", "1a", 0.0927, 0.7482, 0.4131], ["Nb", "1a", 0.2246, 0.6909, 0.9421], ["V", "1a", 0.2262, 0.2004, 0.4535], ["V", "1a", 0.6447, 0.419, 0.0989], ["V", "1a", 0.6535, 0.9273, 0.6], ["P", "1a", 0.1578, 0.297, 0.7904], ["P", "1a", 0.1582, 0.5259, 0.2832], ["P", "1a", 0.4419, 0.0248, 0.7706], ["P", "1a", 0.4509, 0.1035, 0.2788], ["P", "1a", 0.7239, 0.5938, 0.7828], ["P", "1a", 0.7367, 0.8203, 0.2783], ["O", "1a", 0.1167, 0.4553, 0.7806], ["O", "1a", 0.158, 0.5606, 0.1103], ["O", "1a", 0.1597, 0.2537, 0.6227], ["O", "1a", 0.1757, 0.3637, 0.3126], ["O", "1a", 0.2565, 0.1006, 0.2569], ["O", "1a", 0.278, 0.0113, 0.57], ["O", "1a", 0.2927, 0.8323, 0.7841], ["O", "1a", 0.3318, 0.7147, 0.4509], ["O", "1a", 0.341, 0.9318, 0.1138], ["O", "1a", 0.3706, 0.3756, 0.9789], ["O", "1a", 0.5169, 0.7443, 0.0911], ["O", "1a", 0.5248, 0.1887, 0.9184], ["O", "1a", 0.5352, 0.4205, 0.6146], ["O", "1a", 0.5844, 0.0887, 0.4645], ["O", "1a", 0.5957, 0.2862, 0.2597], ["O", "1a", 0.623, 0.0246, 0.7814], ["O", "1a", 0.7188, 0.8529, 0.4394], ["O", "1a", 0.7318, 0.7771, 0.7713], ["O", "1a", 0.7377, 0.5693, 0.9632], ["O", "1a", 0.7883, 0.6683, 0.2912], ["O", "1a", 0.9117, 0.9928, 0.2745], ["O", "1a", 0.9364, 0.6396, 0.8089], ["O", "1a", 0.9522, 0.4918, 0.2616], ["O", "1a", 0.9798, 0.1241, 0.795]], "relaxed_in": "r²SCAN+U (U = 1 eV on V)", "starting_structure": "a calculated one from the Materials Project"}, "values": {"mean_charges_e": {"Cu": 1.09, "Nb": 3.02, "V": 2.16, "P": 3.9, "O": -1.46}, "charges_of_unlike_sites_e": {"Cu1": 1.01, "Cu2": 1.17, "V1": 2.13, "V2": 2.24, "V3": 2.11, "O1": -1.4, "O2": -1.46, "O3": -1.49, "O4": -1.49, "O5": -1.46, "O6": -1.46, "O7": -1.43, "O8": -1.46, "O9": -1.47, "O10": -1.45, "O11": -1.43, "O12": -1.5, "O13": -1.5, "O14": -1.49, "O15": -1.43, "O16": -1.48, "O17": -1.5, "O18": -1.47, "O19": -1.46, "O20": -1.44, "O21": -1.5, "O22": -1.42, "O23": -1.43, "O24": -1.48}, "mean_basin_volumes_Å3": {"Cu": 13.6, "Nb": 8.8, "V": 7.6, "P": 2.8, "O": 15.5}}, "ground_state": {"method": "r²SCAN+U", "program": "our DFT code", "energy_above_hull_meV_per_atom": 23, "magnetic_order": "ferrimagnetic"}, "notes_on_the_results": {"notes": ["The basins leave out 2% of the cell, where the density is under 0.001 electrons per bohr³.", "The remaining notes are on the crystal's structure and ground state.", "The crystal's relaxation moved far from the starting structure.", "The crystal's relaxation began in space group R3 with 36 atoms in the primitive cell, and didn't keep that symmetry.", "The crystal has moments on Cu, which has no U, and in our tests on such compounds so narrow a gap in r²SCAN+U was typically a seventh of HSE06's."]}, "run_times": {"this_property": ["Our DFT code, r²SCAN+U single point with Bader charges (36 atoms, 120 k-points, spin-polarised): 6.7 min on 16 vCPUs (AMD EPYC)."]}}